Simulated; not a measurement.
{"formula": "Zn2GaO2N", "space_group": "Cmc2_1", "property": "elastic stiffness", "method": {"name": "r²SCAN, from the stresses under strains of about 1% with the atoms relaxed, at 0 K", "program": "dft", "known_error": "In our tests of r²SCAN on semiconductors and insulators without moments, the bulk modulus was typically 6% from the measured one (167 crystals), and the shear modulus 4%, mostly too high (57)."}, "notes": ["The constants are the independent ones, in Voigt's notation, with x along a and y in the plane of a and b.", "The first three moduli are a polycrystal's, as Hill's means of Reuss's and Voigt's bounds, and they give the sound speeds and the Debye temperature. The hydrostatic bulk modulus is a single crystal's, in the limit of zero pressure. The minimum conductivity is Cahill's estimate of what vibrations alone would carry in the same solid fully disordered, at high temperature, and isn't the crystal's.", "An elastically stable crystal can still have unstable vibrations.", "The remaining notes are on the crystal's structure and ground state.", "The gap of an oxide of Zn, Cd, In or tetravalent Sn in r²SCAN is often half the real one."], "structure": {"cell": {"a": 9.607, "b": 5.591, "c": 5.229}, "sites": [["Zn", "8b", 0.1614, 0.1707, 0], ["Ga", "4a", 0, 0.3443, 0.494], ["O", "8b", 0.1602, 0.1729, 0.6117], ["N", "4a", 0, 0.3433, 0.133]], "relaxed_in": "r²SCAN", "starting_structure": "a calculated one from the Alexandria database"}, "values": {"bulk_modulus_GPa": 160, "shear_modulus_GPa": 60.3, "young_modulus_GPa": 161, "poisson_ratio": 0.33, "elastically_stable": true, "elastic_constants_GPa": {"C11": 245, "C12": 126, "C13": 103, "C22": 252, "C23": 102, "C33": 281, "C44": 54.7, "C55": 49.2, "C66": 54.7}, "density_g_per_cm3": 5.83, "hydrostatic_bulk_modulus_GPa": 160, "bulk_modulus_bounds_GPa": [160, 160], "shear_modulus_bounds_GPa": [59.1, 61.5], "universal_anisotropy_index": 0.2, "bulk_over_shear_modulus": 2.65, "young_moduli_along_x_y_z_GPa": [171, 177, 225], "linear_compressibilities_along_x_y_z_per_TPa": [2.17, 2.08, 2.02], "longitudinal_sound_speed_km_per_s": 6.42, "transverse_sound_speed_km_per_s": 3.22, "mean_sound_speed_km_per_s": 3.61, "debye_temperature_K": 473, "minimum_lattice_thermal_conductivity_W_per_m_K": 1.4}, "ground_state": {"method": "r²SCAN", "program": "dft", "energy_above_hull_meV_per_atom": 18, "magnetic_order": "none"}, "run_times": {"this_property": ["r²SCAN relaxation in a fixed cell for the elastic constants, 6 runs (12 atoms, 128 k-points, 5 steps): 24 to 29 s each on 16 vCPUs (AMD EPYC), summing to 2.7 min."]}}